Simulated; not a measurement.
{"material": "amorphous Sc₀.₇Ca₀.₃O₁.₃₅ on Si", "family": "amorphous insulators on silicon, germanium and other cubic channels", "design": {"channel": "Si", "host": "Sc", "guest": "Ca", "share": 0.3, "nitrogen": 0}, "what": "one periodic stack of amorphous Sc₀.₇Ca₀.₃O₁.₃₅ and Si(001), with two interfaces", "formula": "Ca15Sc36O85Si88", "method": "A stack is periodic, with two abrupt interfaces on Si(001), and has no native oxide, interlayer, hydrogen or fixed charge. The insulator has just enough extra anions to take the electrons of the faces' cut bonds. The insulator was melted and quenched between the faces by the learned potential PET-MAD, with every mass set to 25 u, under restraints that keep the channel whole, its back bonds free of anions, the anions apart and the film unpolarised. Then r²SCAN relaxed it for up to about eight steps at one k-point, with the channel's inner planes held, and lined up the two sides by the potentials at their atoms. The insulator's edges are medians over 6 cells of the glass alone, which PET-MAD quenched and r²SCAN relaxed. They are from PBE0 with 1/ε∞ of exact exchange, in one snapshot of PET-MAD's zero-point and 300 K vibrations. The channel's edges are HSE06's at r²SCAN's lattice, with the valence edge raised as spin–orbit coupling raises r²SCAN's. The code is our DFT code, but for the channel's lattice and spin–orbit shift and the glass's ε∞, which are VASP's.", "check_against_measurements": {"summary": "This method failed its check, against internal photoemission from one group on 12 channels and photoemission from seven groups on silicon. Between channels, a change in the insulator's conduction edge over the channel's valence edge was 0.68 eV off (root mean square), where 0.5 was allowed and predicting no change gives 0.70. A change of insulator was 0.69 eV off for electrons, against 0.64, and 0.87 for holes, against 0.92. Without silica, both were about twice as far off as predicting no change. Against internal photoemission, the conduction edges of insulators other than silica lay 0.5 eV too low on silicon, on average, and 0.5 eV too high on germanium. Barriers for holes were 0.7 eV too high on average, and Al₂O₃'s and HfO₂'s on silicon 0.9 to 2.3 eV too high. Nine of the alloy channels weren't compared, SiGe among them. The channel's gap, which the barrier for electrons subtracts, is unchecked, as are the density, the permittivity and the bonds.", "properties": {}}, "caveats": ["The potential feels no long-range field, and it sets where the ions near the interface end up, and so the interface's dipole. Melting eight pairs again in r²SCAN moved their mean barriers by up to 0.7 eV, and the standard errors leave that out.", "A stack has a gap if r²SCAN gives it over 0.3 eV at its one k-point. The others are averaged in, and the mean is unsound if they are the majority.", "By our own rule, a cell is partly crystallised if its cations' strongest Bragg peak is over half a perfect crystal's. Glassy ones have 0.15 to 0.4 of it, and some lie between.", "The hybrid's gaps of these glasses can miss those of real films by about 2 eV either way. Silica's is 9.9 eV against a measured 8.9 (Afanas'ev and Stesmans, 2000)."], "against_photoemission": "This very pair wasn't compared. In the check's Sc₂O₃ on Si, the insulator's conduction edge over the channel's valence edge is 0.33 eV below one group's measured value, and the barrier for holes is 0.51 eV above what follows from that group's gap of the insulator. This design may miss by another amount.", "this_stack": {"electron_barrier_ev": 1.519, "hole_barrier_ev": 3.122, "r2scan_gap_at_one_k_point_ev": 1.046}, "mean_of_all_stacks": {"electron_barrier_ev": 1.693, "hole_barrier_ev": 2.948, "percent_with_a_gap": 100.0}, "partly_crystallised": false, "strongest_bragg_peak_of_the_cations": 0.287, "mean_atom_of_the_channel_faces": {"bonds_to_insulator_anions": 2.0, "bonds_to_insulator_cations": 0.0, "bonds_along_the_face": 0.0, "share_with_under_four_bonds": 0.0}, "largest_force_left_ev_angstrom": 0.069, "quench_ps": 14.1, "structure_from_learned_potential": {"lattice_angstrom": [[10.88, 0.0, 0.0], [0.0, 10.88, 0.0], [0.0, 0.0, 31.594]], "sites_fractional": [["Si", 0.991, 0.9566, 0.4349], ["Si", 0.2608, 0.2697, 0.4313], ["Si", 0.0111, 0.5336, 0.4332], ["Si", 0.249, 0.7097, 0.4342], ["Si", 0.5227, 0.0235, 0.4347], ["Si", 0.7498, 0.2175, 0.436], ["Si", 0.4867, 0.4582, 0.4335], ["Si", 0.7654, 0.7704, 0.4279], ["Si", 0.1221, 0.3844, 0.3899], ["Si", 0.3756, 0.1266, 0.3902], ["Si", 0.1379, 0.8614, 0.3905], ["Si", 0.3838, 0.6071, 0.3891], ["Si", 0.6358, 0.3606, 0.3912], ["Si", 0.887, 0.1126, 0.3912], ["Si", 0.6232, 0.8818, 0.388], ["Si", 0.8759, 0.6307, 0.3858], ["Si", 0.0009, 0.2498, 0.347], ["Si", 0.2514, 0.9988, 0.3467], ["Si", 0.0051, 0.7517, 0.344], ["Si", 0.2495, 0.4989, 0.3443], ["Si", 0.5014, 0.2492, 0.3456], ["Si", 0.7529, 0.0017, 0.3449], ["Si", 0.4999, 0.7486, 0.3464], ["Si", 0.7492, 0.4974, 0.3462], ["Si", 0.125, 0.125, 0.3013], ["Si", 0.375, 0.375, 0.3013], ["Si", 0.125, 0.625, 0.3013], ["Si", 0.375, 0.875, 0.3013], ["Si", 0.625, 0.125, 0.3013], ["Si", 0.875, 0.375, 0.3013], ["Si", 0.625, 0.625, 0.3013], ["Si", 0.875, 0.875, 0.3013], ["Si", 0.0, 0.0, 0.2583], ["Si", 0.25, 0.25, 0.2583], ["Si", 0.0, 0.5, 0.2583], ["Si", 0.25, 0.75, 0.2583], ["Si", 0.5, 0.0, 0.2583], ["Si", 0.75, 0.25, 0.2583], ["Si", 0.5, 0.5, 0.2583], ["Si", 0.75, 0.75, 0.2583], ["Si", 0.125, 0.375, 0.2152], ["Si", 0.375, 0.125, 0.2152], ["Si", 0.125, 0.875, 0.2152], ["Si", 0.375, 0.625, 0.2152], ["Si", 0.625, 0.375, 0.2152], ["Si", 0.875, 0.125, 0.2152], ["Si", 0.625, 0.875, 0.2152], ["Si", 0.875, 0.625, 0.2152], ["Si", 0.0, 0.25, 0.1722], ["Si", 0.25, 0.0, 0.1722], ["Si", 0.0, 0.75, 0.1722], ["Si", 0.25, 0.5, 0.1722], ["Si", 0.5, 0.25, 0.1722], ["Si", 0.75, 0.0, 0.1722], ["Si", 0.5, 0.75, 0.1722], ["Si", 0.75, 0.5, 0.1722], ["Si", 0.125, 0.125, 0.1291], ["Si", 0.375, 0.375, 0.1291], ["Si", 0.125, 0.625, 0.1291], ["Si", 0.375, 0.875, 0.1291], ["Si", 0.625, 0.125, 0.1291], ["Si", 0.875, 0.375, 0.1291], ["Si", 0.625, 0.625, 0.1291], ["Si", 0.875, 0.875, 0.1291], ["Si", 0.9974, 0.0025, 0.0857], ["Si", 0.2485, 0.2524, 0.0834], ["Si", 0.0043, 0.4958, 0.0856], ["Si", 0.2476, 0.753, 0.0867], ["Si", 0.4977, 0.0022, 0.0859], ["Si", 0.7462, 0.2541, 0.0875], ["Si", 0.4973, 0.5028, 0.0848], ["Si", 0.748, 0.7517, 0.085], ["Si", 0.1275, 0.3785, 0.0371], ["Si", 0.3695, 0.1206, 0.0411], ["Si", 0.1276, 0.8817, 0.0434], ["Si", 0.3675, 0.6286, 0.0422], ["Si", 0.6277, 0.3793, 0.0426], ["Si", 0.8679, 0.1297, 0.045], ["Si", 0.6253, 0.883, 0.0417], ["Si", 0.8744, 0.6192, 0.0447], ["Si", 0.9777, 0.2598, 0.0006], ["Si", 0.265, 0.9764, 0.9938], ["Si", 0.0111, 0.7397, 0.0068], ["Si", 0.2231, 0.5385, 0.9927], ["Si", 0.5123, 0.237, 0.0032], ["Si", 0.7246, 0.0377, 0.998], ["Si", 0.4773, 0.7744, 0.0026], ["Si", 0.7801, 0.4759, 0.998], ["Sc", 0.9892, 0.3378, 0.6419], ["Sc", 0.5445, 0.8969, 0.7636], ["Ca", 0.7356, 0.7686, 0.9459], ["O", 0.4128, 0.0096, 0.7853], ["Sc", 0.7157, 0.3691, 0.7977], ["O", 0.8465, 0.456, 0.6579], ["O", 0.0649, 0.6982, 0.6886], ["O", 0.9477, 0.9692, 0.7535], ["O", 0.2243, 0.916, 0.5515], ["O", 0.6166, 0.1374, 0.9862], ["O", 0.5966, 0.2328, 0.811], ["O", 0.5624, 0.3282, 0.7197], ["O", 0.4701, 0.8533, 0.7097], ["Ca", 0.0029, 0.0444, 0.6847], ["Ca", 0.6706, 0.5552, 0.6116], ["Ca", 0.7491, 0.6216, 0.7656], ["Sc", 0.9663, 0.3198, 0.7506], ["O", 0.3149, 0.732, 0.4798], ["O", 0.332, 0.3581, 0.6155], ["O", 0.879, 0.368, 0.9856], ["Sc", 0.7874, 0.8141, 0.8392], ["O", 0.7303, 0.535, 0.9536], ["Sc", 0.4238, 0.4722, 0.7604], ["O", 0.8253, 0.5027, 0.8224], ["Sc", 0.7754, 0.5135, 0.8865], ["O", 0.195, 0.0895, 0.8277], ["O", 0.3618, 0.8402, 0.6325], ["O", 0.0709, 0.4027, 0.7023], ["Sc", 0.9375, 0.0681, 0.581], ["O", 0.5986, 0.2253, 0.5447], ["O", 0.7692, 0.9904, 0.8234], ["O", 0.9165, 0.7333, 0.8055], ["O", 0.0205, 0.1719, 0.9627], ["O", 0.6387, 0.1184, 0.4502], ["Ca", 0.2953, 0.2087, 0.927], ["Sc", 0.464, 0.3126, 0.8491], ["Sc", 0.1828, 0.5608, 0.7085], ["O", 0.1848, 0.2228, 0.4724], ["O", 0.7946, 0.0172, 0.5459], ["Sc", 0.726, 0.2923, 0.5815], ["O", 0.8423, 0.7317, 0.7193], ["Sc", 0.2585, 0.6997, 0.7985], ["Sc", 0.2298, 0.0197, 0.7613], ["O", 0.5421, 0.7123, 0.9624], ["O", 0.3541, 0.5401, 0.8155], ["O", 0.8598, 0.232, 0.7993], ["O", 0.4866, 0.4931, 0.8817], ["O", 0.0526, 0.3762, 0.8137], ["Sc", 0.949, 0.5793, 0.5762], ["O", 0.2663, 0.6056, 0.6512], ["O", 0.1631, 0.8609, 0.7876], ["O", 0.3768, 0.3583, 0.4503], ["O", 0.6994, 0.6897, 0.879], ["Ca", 0.6837, 0.1304, 0.8686], ["Sc", 0.4964, 0.1775, 0.7565], ["O", 0.8138, 0.2583, 0.479], ["O", 0.1912, 0.9516, 0.7019], ["O", 0.8654, 0.2041, 0.7109], ["O", 0.0698, 0.4279, 0.5954], ["O", 0.3645, 0.5331, 0.5485], ["O", 0.9369, 0.8724, 0.8851], ["O", 0.3731, 0.8729, 0.9869], ["O", 0.3414, 0.6399, 0.7376], ["O", 0.6972, 0.7016, 0.4662], ["Sc", 0.237, 0.5247, 0.5952], ["O", 0.9428, 0.8024, 0.9667], ["O", 0.7473, 0.3314, 0.8735], ["O", 0.5574, 0.9314, 0.5628], ["O", 0.3345, 0.1486, 0.5467], ["Sc", 0.8999, 0.6352, 0.6733], ["Sc", 0.411, 0.7023, 0.6762], ["Sc", 0.1955, 0.068, 0.5149], ["Sc", 0.6231, 0.0565, 0.5228], ["O", 0.4603, 0.1544, 0.8808], ["O", 0.5838, 0.5076, 0.7927], ["Sc", 0.5297, 0.6453, 0.8371], ["Sc", 0.2033, 0.2645, 0.8125], ["Sc", 0.9247, 0.3007, 0.8565], ["O", 0.1037, 0.6127, 0.7682], ["O", 0.7989, 0.452, 0.5594], ["O", 0.8874, 0.6841, 0.5298], ["O", 0.4447, 0.3067, 0.9648], ["Ca", 0.0106, 0.9838, 0.8275], ["O", 0.9408, 0.4878, 0.4755], ["O", 0.374, 0.3006, 0.7899], ["O", 0.9859, 0.9485, 0.6224], ["O", 0.3237, 0.4112, 0.7083], ["O", 0.8739, 0.8645, 0.4456], ["O", 0.1205, 0.6325, 0.4494], ["O", 0.6278, 0.3472, 0.6324], ["Sc", 0.0073, 0.565, 0.8225], ["O", 0.6227, 0.6464, 0.548], ["O", 0.1279, 0.1981, 0.7533], ["Ca", 0.9972, 0.3009, 0.5025], ["Sc", 0.3854, 0.9624, 0.5796], ["O", 0.6371, 0.7676, 0.7993], ["Ca", 0.5056, 0.507, 0.9518], ["O", 0.5379, 0.5015, 0.4801], ["Ca", 0.3601, 0.9789, 0.8527], ["O", 0.1594, 0.6373, 0.8557], ["Sc", 0.2391, 0.205, 0.5992], ["O", 0.8044, 0.4227, 0.7428], ["Ca", 0.0426, 0.6993, 0.9112], ["Sc", 0.3581, 0.9799, 0.6777], ["O", 0.4002, 0.774, 0.8368], ["Sc", 0.2918, 0.517, 0.8762], ["O", 0.5289, 0.5671, 0.6647], ["Ca", 0.7465, 0.8188, 0.5647], ["O", 0.9545, 0.5181, 0.8897], ["O", 0.1154, 0.6618, 0.5765], ["O", 0.4797, 0.9848, 0.4812], ["O", 0.2738, 0.3364, 0.8697], ["O", 0.7781, 0.9958, 0.9514], ["Sc", 0.8027, 0.0756, 0.7657], ["O", 0.3481, 0.0845, 0.6267], ["O", 0.9434, 0.1336, 0.8802], ["Sc", 0.4638, 0.3948, 0.6619], ["O", 0.8407, 0.6803, 0.6161], ["Sc", 0.0078, 0.7845, 0.7486], ["Sc", 0.4644, 0.6433, 0.5148], ["Sc", 0.218, 0.2621, 0.702], ["Ca", 0.1091, 0.7715, 0.5153], ["Sc", 0.736, 0.3333, 0.6906], ["O", 0.6329, 0.0488, 0.7442], ["O", 0.3529, 0.1365, 0.7167], ["O", 0.112, 0.642, 0.9837], ["Sc", 0.9554, 0.0182, 0.9282], ["O", 0.2808, 0.518, 0.9454], ["O", 0.0619, 0.9734, 0.4799], ["O", 0.869, 0.2162, 0.6127], ["O", 0.0827, 0.1606, 0.5543], ["Sc", 0.7606, 0.572, 0.5063], ["Ca", 0.1465, 0.8101, 0.6272], ["O", 0.119, 0.2033, 0.6519], ["O", 0.2191, 0.0177, 0.9473], ["Ca", 0.4291, 0.3313, 0.527]]}, "structure_after_r2scan": {"lattice_angstrom": [[10.88, 0.0, 0.0], [0.0, 10.88, 0.0], [0.0, 0.0, 31.594]], "sites_fractional": [["Si", 0.9891, 0.9582, 0.4332], ["Si", 0.26, 0.2714, 0.43], ["Si", 0.0092, 0.5347, 0.4324], ["Si", 0.2455, 0.7123, 0.4326], ["Si", 0.5213, 0.0254, 0.4329], ["Si", 0.7472, 0.2194, 0.434], ["Si", 0.4837, 0.4615, 0.4326], ["Si", 0.7659, 0.7709, 0.4257], ["Si", 0.1201, 0.3848, 0.3896], ["Si", 0.3742, 0.1275, 0.3896], ["Si", 0.1369, 0.8636, 0.3898], ["Si", 0.3821, 0.6095, 0.3885], ["Si", 0.6342, 0.3637, 0.3909], ["Si", 0.8856, 0.1137, 0.3905], ["Si", 0.622, 0.8828, 0.3874], ["Si", 0.8757, 0.6303, 0.3847], ["Si", 0.0003, 0.2495, 0.3464], ["Si", 0.2512, 0.9992, 0.346], ["Si", 0.0055, 0.7519, 0.3435], ["Si", 0.2488, 0.4988, 0.3439], ["Si", 0.5011, 0.2502, 0.3452], ["Si", 0.7526, 0.0017, 0.3444], ["Si", 0.4999, 0.7491, 0.3459], ["Si", 0.7488, 0.4976, 0.3455], ["Si", 0.125, 0.125, 0.3013], ["Si", 0.375, 0.375, 0.3013], ["Si", 0.125, 0.625, 0.3013], ["Si", 0.375, 0.875, 0.3013], ["Si", 0.625, 0.125, 0.3013], ["Si", 0.875, 0.375, 0.3013], ["Si", 0.625, 0.625, 0.3013], ["Si", 0.875, 0.875, 0.3013], ["Si", 0.0, 0.0, 0.2583], ["Si", 0.25, 0.25, 0.2583], ["Si", 0.0, 0.5, 0.2583], ["Si", 0.25, 0.75, 0.2583], ["Si", 0.5, 0.0, 0.2583], ["Si", 0.75, 0.25, 0.2583], ["Si", 0.5, 0.5, 0.2583], ["Si", 0.75, 0.75, 0.2583], ["Si", 0.125, 0.375, 0.2152], ["Si", 0.375, 0.125, 0.2152], ["Si", 0.125, 0.875, 0.2152], ["Si", 0.375, 0.625, 0.2152], ["Si", 0.625, 0.375, 0.2152], ["Si", 0.875, 0.125, 0.2152], ["Si", 0.625, 0.875, 0.2152], ["Si", 0.875, 0.625, 0.2152], ["Si", 0.0, 0.25, 0.1722], ["Si", 0.25, 0.0, 0.1722], ["Si", 0.0, 0.75, 0.1722], ["Si", 0.25, 0.5, 0.1722], ["Si", 0.5, 0.25, 0.1722], ["Si", 0.75, 0.0, 0.1722], ["Si", 0.5, 0.75, 0.1722], ["Si", 0.75, 0.5, 0.1722], ["Si", 0.125, 0.125, 0.1291], ["Si", 0.375, 0.375, 0.1291], ["Si", 0.125, 0.625, 0.1291], ["Si", 0.375, 0.875, 0.1291], ["Si", 0.625, 0.125, 0.1291], ["Si", 0.875, 0.375, 0.1291], ["Si", 0.625, 0.625, 0.1291], ["Si", 0.875, 0.875, 0.1291], ["Si", 0.9964, 0.0036, 0.0854], ["Si", 0.2468, 0.2536, 0.0832], ["Si", 0.0022, 0.4973, 0.0851], ["Si", 0.2474, 0.7533, 0.0867], ["Si", 0.4957, 0.0033, 0.0859], ["Si", 0.7471, 0.2527, 0.0869], ["Si", 0.4971, 0.5028, 0.0847], ["Si", 0.7471, 0.752, 0.0849], ["Si", 0.1234, 0.3786, 0.0363], ["Si", 0.3675, 0.1218, 0.0407], ["Si", 0.1277, 0.8833, 0.0435], ["Si", 0.3658, 0.6275, 0.0419], ["Si", 0.6264, 0.3783, 0.0424], ["Si", 0.8668, 0.1279, 0.0429], ["Si", 0.6217, 0.8821, 0.0418], ["Si", 0.8718, 0.6203, 0.0436], ["Si", 0.9749, 0.26, 0.998], ["Si", 0.2648, 0.9764, 0.9933], ["Si", 0.0097, 0.7436, 0.0068], ["Si", 0.2181, 0.5403, 0.9931], ["Si", 0.51, 0.2379, 0.0024], ["Si", 0.7166, 0.036, 0.9978], ["Si", 0.4739, 0.7739, 0.0021], ["Si", 0.7771, 0.474, 0.9974], ["Sc", 0.9745, 0.3416, 0.6415], ["Sc", 0.5106, 0.8929, 0.771], ["Ca", 0.7319, 0.7647, 0.9476], ["O", 0.3873, 0.0246, 0.7881], ["Sc", 0.7017, 0.3734, 0.7995], ["O", 0.8313, 0.4588, 0.6578], ["O", 0.051, 0.7013, 0.6883], ["O", 0.9289, 0.9719, 0.7531], ["O", 0.2187, 0.9192, 0.551], ["O", 0.6132, 0.1388, 0.9841], ["O", 0.5814, 0.2371, 0.8121], ["O", 0.5448, 0.329, 0.7191], ["O", 0.4412, 0.8564, 0.715], ["Ca", 0.9835, 0.0475, 0.6838], ["Ca", 0.6562, 0.561, 0.6111], ["Ca", 0.7381, 0.6249, 0.7655], ["Sc", 0.949, 0.3191, 0.7506], ["O", 0.3091, 0.7356, 0.4787], ["O", 0.3182, 0.3623, 0.6155], ["O", 0.8757, 0.3679, 0.9825], ["Sc", 0.7735, 0.8141, 0.8403], ["O", 0.7223, 0.5339, 0.9536], ["Sc", 0.409, 0.4727, 0.761], ["O", 0.8117, 0.5089, 0.8227], ["Sc", 0.7654, 0.5194, 0.8869], ["O", 0.17, 0.0955, 0.8289], ["O", 0.3486, 0.8443, 0.6342], ["O", 0.0545, 0.4049, 0.7023], ["Sc", 0.9288, 0.0732, 0.5791], ["O", 0.5908, 0.2318, 0.5426], ["O", 0.7537, 0.9908, 0.8248], ["O", 0.9035, 0.7383, 0.8051], ["O", 0.0201, 0.1771, 0.9587], ["O", 0.6363, 0.1205, 0.4481], ["Ca", 0.28, 0.2157, 0.9307], ["Sc", 0.4486, 0.3128, 0.8507], ["Sc", 0.1672, 0.5621, 0.709], ["O", 0.187, 0.2256, 0.4722], ["O", 0.7854, 0.0221, 0.5444], ["Sc", 0.7145, 0.2978, 0.5811], ["O", 0.829, 0.7341, 0.7186], ["Sc", 0.2443, 0.7034, 0.7975], ["Sc", 0.2096, 0.0266, 0.7621], ["O", 0.5369, 0.7131, 0.961], ["O", 0.3444, 0.5487, 0.8164], ["O", 0.8435, 0.2309, 0.7988], ["O", 0.4743, 0.4946, 0.8816], ["O", 0.0352, 0.3795, 0.8148], ["Sc", 0.9375, 0.5843, 0.5755], ["O", 0.2519, 0.61, 0.6517], ["O", 0.1466, 0.8647, 0.7873], ["O", 0.3748, 0.3608, 0.4487], ["O", 0.6829, 0.6908, 0.8793], ["Ca", 0.6703, 0.1313, 0.8712], ["Sc", 0.4787, 0.1771, 0.758], ["O", 0.8103, 0.263, 0.477], ["O", 0.1697, 0.9568, 0.7021], ["O", 0.8471, 0.2068, 0.7102], ["O", 0.0572, 0.434, 0.5959], ["O", 0.3539, 0.5361, 0.5483], ["O", 0.9255, 0.8727, 0.8852], ["O", 0.371, 0.8721, 0.9852], ["O", 0.325, 0.6384, 0.7379], ["O", 0.6959, 0.7002, 0.4632], ["Sc", 0.2252, 0.5294, 0.5955], ["O", 0.9432, 0.812, 0.9669], ["O", 0.737, 0.3351, 0.8726], ["O", 0.5482, 0.9401, 0.5639], ["O", 0.3283, 0.1503, 0.5478], ["Sc", 0.8867, 0.6372, 0.6728], ["Sc", 0.3954, 0.7057, 0.678], ["Sc", 0.192, 0.0711, 0.5143], ["Sc", 0.6135, 0.0606, 0.5221], ["O", 0.4429, 0.1555, 0.8814], ["O", 0.5708, 0.5114, 0.7917], ["Sc", 0.5181, 0.6474, 0.8357], ["Sc", 0.1867, 0.2696, 0.8137], ["Sc", 0.9094, 0.2921, 0.8558], ["O", 0.0892, 0.6157, 0.7683], ["O", 0.7857, 0.4586, 0.5595], ["O", 0.8776, 0.6892, 0.5292], ["O", 0.4418, 0.3075, 0.9638], ["Ca", 0.9908, 0.9831, 0.8274], ["O", 0.9413, 0.4908, 0.4755], ["O", 0.3577, 0.306, 0.791], ["O", 0.9738, 0.9524, 0.6206], ["O", 0.3081, 0.4133, 0.7082], ["O", 0.8735, 0.8648, 0.444], ["O", 0.118, 0.6348, 0.4476], ["O", 0.6134, 0.3525, 0.6318], ["Sc", 0.9931, 0.5715, 0.8242], ["O", 0.6132, 0.6544, 0.5468], ["O", 0.1109, 0.2028, 0.7537], ["Ca", 0.9939, 0.302, 0.4998], ["Sc", 0.376, 0.967, 0.5815], ["O", 0.6284, 0.7671, 0.7993], ["Ca", 0.4987, 0.5082, 0.9522], ["O", 0.5305, 0.507, 0.4797], ["Ca", 0.336, 0.9875, 0.8551], ["O", 0.1537, 0.6445, 0.8556], ["Sc", 0.2269, 0.2078, 0.5994], ["O", 0.7884, 0.4236, 0.7436], ["Ca", 0.0421, 0.7107, 0.9115], ["Sc", 0.3393, 0.9827, 0.6796], ["O", 0.3985, 0.7914, 0.8264], ["Sc", 0.281, 0.5187, 0.8775], ["O", 0.5139, 0.5716, 0.6645], ["Ca", 0.7384, 0.825, 0.5651], ["O", 0.9412, 0.5445, 0.8896], ["O", 0.1054, 0.6671, 0.576], ["O", 0.4774, 0.9866, 0.4795], ["O", 0.2585, 0.3393, 0.8704], ["O", 0.765, 0.9896, 0.9508], ["Sc", 0.7803, 0.0722, 0.7668], ["O", 0.3334, 0.0883, 0.6283], ["O", 0.915, 0.1283, 0.8804], ["Sc", 0.4497, 0.3985, 0.6618], ["O", 0.8289, 0.6842, 0.6156], ["Sc", 0.9931, 0.7881, 0.7481], ["Sc", 0.4535, 0.6465, 0.5143], ["Sc", 0.2012, 0.2655, 0.7021], ["Ca", 0.1034, 0.7751, 0.5147], ["Sc", 0.7195, 0.3372, 0.6913], ["O", 0.6084, 0.0431, 0.7482], ["O", 0.3344, 0.1395, 0.7176], ["O", 0.1098, 0.6461, 0.9829], ["Sc", 0.941, 0.0148, 0.9291], ["O", 0.2736, 0.5171, 0.9454], ["O", 0.0587, 0.978, 0.4785], ["O", 0.8586, 0.2201, 0.6106], ["O", 0.0764, 0.1645, 0.5531], ["Sc", 0.7492, 0.5769, 0.5061], ["Ca", 0.1328, 0.8128, 0.6279], ["O", 0.1035, 0.2064, 0.6515], ["O", 0.22, 0.0177, 0.9465], ["Ca", 0.4185, 0.3341, 0.5271]]}, "definitions": "The barrier for holes is the channel's valence edge less the insulator's, and that for electrons is the insulator's conduction edge less the channel's. By our own rule, the glass's valence edge passes over one filled level for every 20 anions, which in oxides usually puts it 0.2 to 0.7 eV under the highest, and with nitrogen can put it further. Its conduction edge passes over up to as many empty levels that are spread over fewer than ten atoms.", "run_times": ["r²SCAN and HSE06 on the channel's crystal in our DFT code (8 atoms): 26 s on 16 vCPUs (Intel Xeon).", "melt, quench and vibrations of the glass with PET-MAD, 6 runs (108 atoms): 1,575 to 2,418 s each on 4 vCPUs (AMD EPYC, Intel Xeon).", "r²SCAN relaxation of the glass in our DFT code, 6 runs (108 atoms): 128 to 762 s each on 16 vCPUs (AMD EPYC, Intel Xeon).", "levels of the glass in our DFT code, once with HSE06 and twice with dielectric-dependent PBE0, 6 runs (108 atoms): 433 to 566 s each on 16 vCPUs (AMD EPYC, Intel Xeon).", "melt and quench of the insulator on the channel with PET-MAD, 10 runs (224 atoms): 465 to 1,278 s each on 16 vCPUs (AMD EPYC, Intel Xeon).", "r²SCAN relaxation of the stack in our DFT code, 10 runs (224 atoms): 118 to 238 s each on 16 vCPUs (AMD EPYC, Intel Xeon)."]}